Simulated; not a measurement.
{"formula": "BaInGe2Se6", "space_group": "C2/c", "property": "electric field gradients and quadrupole couplings", "method": {"name": "r²SCAN+rVV10", "program": "dft", "known_error": "In our tests on 74 crystals, 83 quadrupole couplings of various elements lay typically 10% from the measured ones, and within 25% four times in five, though small ones can be far off."}, "notes": ["The gradients are for atoms at rest. Vzz is the tensor's principal value of largest size. A coupling is the size of eQVzz/h, for the isotope's tabulated quadrupole moment Q (Stone, IAEA, INDC(NDS)-0833, 2021). A site's number counts its element's sites in the structure's order.", "Spin–orbit coupling is left out, which can move the gradients at and beside In. In our tests it moved some heavy elements' by next to nothing, and Bi's in Bi₂Se₃ by over half."], "caution": "Some of these results are doubtful; see the notes after them.", "values": {"sites": {"Ba": {"Vzz_1e21_V_per_m2": 9.16, "asymmetry": 0.41, "isotope": "137Ba", "quadrupole_coupling_size_MHz": 52.3, "highest_NQR_line_MHz": 26.9}, "In": {"Vzz_1e21_V_per_m2": -4.99, "asymmetry": 0.75, "Vzz_axis": "at 30° to its shortest bond (to Se)", "isotope": "115In", "quadrupole_coupling_size_MHz": 93.1, "highest_NQR_line_MHz": 14.8}, "Ge": {"Vzz_1e21_V_per_m2": 5.43, "asymmetry": 0.16, "isotope": "73Ge", "quadrupole_coupling_size_MHz": 25.7, "highest_NQR_line_MHz": 4.28}, "Se1": {"Vzz_1e21_V_per_m2": 26.5, "asymmetry": 0.86}, "Se2": {"Vzz_1e21_V_per_m2": 37.5, "asymmetry": 0.64}, "Se3": {"Vzz_1e21_V_per_m2": -29.6, "asymmetry": 0.93}}}, "structure": {"cell": {"a": 13.038, "b": 12.018, "c": 7.588, "beta": 108.85}, "sites": [["Ba", "4e", 0, 0.1863, 0.25], ["In", "4e", 0, 0.6092, 0.25], ["Ge", "8f", 0.2053, 0.095, 0.7616], ["Se", "8f", 0.1029, 0.4187, 0.1357], ["Se", "8f", 0.1281, 0.0303, -0.0044], ["Se", "8f", 0.1602, 0.2823, 0.6626]], "relaxed_in": "r²SCAN+rVV10", "starting_structure": "a calculated one from the Alexandria database"}, "ground_state": {"method": "r²SCAN+rVV10", "program": "dft", "energy_above_hull_meV_per_atom": 105, "magnetic_order": "none"}, "notes_on_the_results": {"notes": ["By Löwdin's projections, In's p orbital along the axis of Vzz holds 0.54 electrons, and the two across it 0.50 each on average. These counts move charge from anions to cations, so they compare only between sites with like neighbours, and to about 0.03 electron. In our tests an imbalance of under 0.2 electron followed the gradient poorly.", "At Ba, Ge, Se1, Se2 and Se3, a coarser mesh of k-points may change the gradient by up to a quarter, or by 0.04 × 10²¹ V/m² where it is small.", "Where the asymmetry is near 1, Vzz's sign and axis say little.", "The remaining notes are on the crystal's structure and ground state.", "The crystal's relaxation moved far from the starting structure."]}, "run_times": {"this_property": ["r²SCAN+rVV10 single point with electric field gradients, 2 runs (20 atoms): 42 s (168 k-points) and 84 s (405 k-points) on 16 vCPUs (Intel Xeon).", "r²SCAN+rVV10 single point (20 atoms, 168 k-points): 51 s on 16 vCPUs (Intel Xeon).", "Together these used 47 vCPU-minutes."]}}